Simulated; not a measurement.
{"formula": "AuAsSe", "space_group": "Pca2_1", "property": "phonon spectrum", "method": {"name": "harmonic phonons by finite displacements in r²SCAN+rVV10", "program": "The DFT code for the forces and phonopy 4.13 for the interpolation, with our own scripts for the force constants and sums", "known_error": "In our tests of r²SCAN on insulators without moments, the highest optical frequency at Γ, without any longitudinal shift, was typically 1.3% from the measured one (91 crystals) and the entropy at 298 K 1.2% (62), with nine in ten within about 6 and 4%, but one soft polar mode was 30% too low."}, "notes": ["The force constants are from frozen waves at 8 distinct wavevectors, on a superlattice that is at least 11 Å across.", "The LO–TO splitting is from Born charges and ε∞ found by perturbation theory with r²SCAN.", "The optical frequencies at Γ are without the shift of the longitudinal modes.", "The sums over the modes are given whether or not the crystal survives to each temperature, and leave out anharmonicity and thermal expansion.", "An instability between the calculated wavevectors could be missed, as could a weak one to a uniform strain.", "The Debye temperature is that of a Debye spectrum with the same mean frequency, and can lie far from the usual one, which rests on the sound waves.", "The dispersion's lines are in the reciprocal axes of the conventional cell, and run from Γ up to the wave that doubles the primitive cell. A point with * is interpolated, which is least sure for the lowest branches, and can make a real mode imaginary. At ζ = 0 the longitudinal modes have their shift for that direction.", "Wavevectors q are in the reciprocal axes of the conventional cell.", "The values leave out spin–orbit coupling.", "The remaining notes are on the crystal's structure and ground state.", "The crystal lies 16 meV per atom above another structure of this formula, one from our own calculations in space group Pbca."], "caution": "Some of these results are doubtful; see the notes after them.", "structure": {"cell": {"a": 8.079, "b": 5.978, "c": 5.791}, "sites": [["Au", "4a", 0.0025, 0.2413, 0], ["As", "4a", 0.1003, 0.1348, 0.3932], ["Se", "4a", 0.0964, 0.6386, 0.1003]], "relaxed_in": "r²SCAN+rVV10", "starting_structure": "a calculated one from the Open Quantum Materials Database"}, "values": {"has_imaginary_modes": false, "highest_frequency_cm-1": 263, "optical_frequencies_at_gamma_cm-1": [20, 26, 42, 58, 60, 90, 94, 94, 95, 100, 101, 104, 112, 152, 154, 155, 157, 186, 186, 194, 198, 200, 201, 202, 202, 226, 227, 227, 228, 247, 247, 256, 257], "highest_longitudinal_frequency_at_gamma_cm-1": 261, "frequencies_at_zone_boundary_cm-1": {"q = (1/2, 0, 0)": [15, 15, 19, 19, 34, 34, 60, 60, 93, 93, 94, 94, 101, 101, 107, 107, 153, 153, 157, 157, 186, 186, 195, 195, 201, 201, 202, 202, 226, 226, 228, 228, 248, 248, 257, 257], "q = (0, 1/2, 0)": [33, 33, 42, 44, 60, 62, 64, 68, 76, 87, 88, 94, 96, 98, 99, 101, 158, 159, 162, 162, 172, 175, 184, 190, 197, 199, 211, 214, 228, 228, 228, 231, 256, 257, 259, 261], "q = (0, 0, 1/2)": [33, 33, 34, 34, 63, 63, 66, 66, 83, 83, 86, 86, 99, 99, 101, 101, 158, 158, 161, 161, 181, 181, 185, 185, 205, 205, 207, 207, 227, 227, 227, 227, 258, 258, 259, 259], "q = (1/2, 0, 1/2)": [34, 34, 34, 34, 65, 65, 65, 65, 86, 86, 86, 86, 99, 99, 99, 99, 160, 160, 160, 160, 183, 183, 183, 183, 206, 206, 206, 206, 227, 227, 227, 227, 259, 259, 259, 259], "q = (1/2, 1/2, 0)": [37, 37, 41, 41, 62, 62, 65, 65, 82, 82, 90, 90, 98, 98, 99, 99, 160, 160, 162, 162, 174, 174, 187, 187, 198, 198, 212, 212, 228, 228, 229, 229, 257, 257, 261, 261], "q = (0, 1/2, 1/2)": [40, 40, 43, 43, 68, 68, 69, 69, 83, 83, 84, 84, 110, 110, 111, 111, 146, 146, 146, 146, 187, 187, 190, 190, 201, 201, 204, 204, 232, 232, 233, 233, 263, 263, 263, 263], "q = (1/2, 1/2, 1/2)": [41, 41, 41, 41, 68, 68, 68, 68, 83, 83, 83, 83, 111, 111, 111, 111, 146, 146, 146, 146, 189, 189, 189, 189, 202, 202, 202, 202, 232, 232, 232, 232, 263, 263, 263, 263]}, "dispersion_cm-1": {"(ζ, 0, 0)": {"ζ = 0": [0, 0, 0, 20, 26, 42, 58, 60, 90, 93, 94, 95, 100, 101, 104, 112, 152, 154, 155, 157, 186, 186, 194, 198, 200, 201, 202, 202, 226, 227, 227, 228, 247, 247, 256, 257], "ζ = 1/4*": [8, 11, 19, 20, 25, 41, 59, 60, 91, 94, 94, 95, 100, 101, 105, 110, 153, 154, 156, 157, 186, 186, 194, 197, 200, 201, 202, 202, 226, 227, 227, 228, 247, 248, 256, 257], "ζ = 1/2": [15, 15, 19, 19, 34, 34, 60, 60, 93, 93, 94, 94, 101, 101, 107, 107, 153, 153, 157, 157, 186, 186, 195, 195, 201, 201, 202, 202, 226, 226, 228, 228, 248, 248, 257, 257]}, "(0, ζ, 0)": {"ζ = 0": [0, 0, 0, 20, 26, 42, 58, 60, 90, 94, 95, 95, 100, 101, 104, 112, 153, 154, 155, 157, 186, 186, 194, 198, 200, 201, 202, 203, 226, 227, 227, 228, 247, 247, 256, 261], "ζ = 1/4*": [11, 31, 40, 41, 52, 55, 56, 59, 84, 85, 88, 92, 97, 102, 102, 107, 153, 156, 161, 161, 178, 181, 190, 193, 199, 201, 208, 210, 225, 227, 229, 230, 252, 252, 258, 261], "ζ = 1/2": [33, 33, 42, 44, 60, 62, 64, 68, 76, 87, 88, 94, 96, 98, 99, 101, 158, 159, 162, 162, 172, 175, 184, 190, 197, 199, 211, 214, 228, 228, 228, 231, 256, 257, 259, 261]}, "(0, 0, ζ)": {"ζ = 0": [0, 0, 0, 20, 26, 42, 58, 60, 90, 93, 95, 95, 100, 102, 104, 112, 152, 154, 156, 157, 186, 191, 194, 198, 200, 201, 202, 202, 226, 227, 227, 228, 247, 251, 256, 257], "ζ = 1/4*": [15, 32, 38, 38, 40, 48, 61, 62, 90, 90, 92, 93, 93, 97, 101, 106, 153, 158, 158, 161, 182, 183, 192, 194, 203, 203, 204, 205, 225, 226, 228, 228, 252, 254, 258, 259], "ζ = 1/2": [33, 33, 34, 34, 63, 63, 66, 66, 83, 83, 86, 86, 99, 99, 101, 101, 158, 158, 161, 161, 181, 181, 185, 185, 205, 205, 207, 207, 227, 227, 227, 227, 258, 258, 259, 259]}}, "density_of_states": {"bin_width_cm-1": 20, "percent_of_modes": [1, 7, 8, 7, 15, 7, 0, 9, 4, 12, 8, 11, 7, 4]}, "mean_frequency_cm-1": 146, "mean_frequency_by_element_cm-1": {"Au": 101, "As": 177, "Se": 161}, "debye_temperature_of_the_mean_frequency_K": 281, "widest_gap_cm-1": 33, "branch_groups": [{"branches": 16, "range_cm-1": [0, 112], "kinetic_energy_percent": {"Au": 57, "Se": 22, "As": 20}}, {"branches": 4, "range_cm-1": [145, 163], "kinetic_energy_percent": {"Se": 66, "As": 26}}, {"branches": 8, "range_cm-1": [172, 214], "kinetic_energy_percent": {"Se": 44, "As": 37, "Au": 19}}, {"branches": 4, "range_cm-1": [225, 233], "kinetic_energy_percent": {"As": 67, "Au": 23}}, {"branches": 4, "range_cm-1": [247, 263], "kinetic_energy_percent": {"As": 52, "Se": 47}}], "zero_point_energy_meV_per_atom": 27.2, "vibrational_free_energy_meV_per_atom": {"50 K": 26, "100 K": 20, "200 K": -4, "298 K": -38, "600 K": -189, "1000 K": -448}, "vibrational_entropy_J_per_K_mol_atoms": {"50 K": 6.4, "100 K": 15.5, "200 K": 29.4, "298 K": 38.7, "600 K": 55.6, "1000 K": 68.3}, "isochoric_heat_capacity_J_per_K_mol_atoms": {"50 K": 9.4, "100 K": 17.1, "200 K": 22.4, "298 K": 23.7, "600 K": 24.6, "1000 K": 24.8}, "isochoric_specific_heat_at_298_K_J_per_g_K": 0.203, "mean_on_site_force_constant_N_per_m": {"Au": 164, "As": 160, "Se": 141}, "rms_displacement_along_one_axis_at_298_K_Å": {"Au": 0.113, "As": 0.109, "Se": 0.111}, "rms_displacement_along_one_axis_at_0_K_Å": {"Au": 0.036, "As": 0.042, "Se": 0.043}, "rms_displacement_by_axis_at_298_K_Å": {"Au": {"a": 0.156, "b": 0.084, "c": 0.083}, "As": {"a": 0.131, "b": 0.094, "c": 0.099}, "Se": {"a": 0.141, "b": 0.091, "c": 0.093}}}, "ground_state": {"method": "r²SCAN+rVV10", "program": "dft", "energy_above_hull_meV_per_atom": 16, "magnetic_order": "none"}, "notes_on_the_results": {"notes": ["The zone's boundary is listed only where a wave doubles the cell. The softest mode there has 57% of its kinetic energy on Au, 22% on Se and 21% on As, and moves the atoms mostly along b.", "The displacements are rough, since they rest on long waves that slide layers, chains or molecules past one another.", "The remaining notes are on the crystal's structure and ground state.", "In r²SCAN+rVV10, a gap as narrow as this crystal's is often half the real one, or less."]}, "run_times": {"this_property": ["r²SCAN+rVV10 single point (12 atoms, 192 k-points): 46 s on 4 vCPUs (AMD EPYC).", "r²SCAN+rVV10 single point, 81 runs: from 22 s (12 atoms, 192 k-points) to 70 s (24 atoms, 96 k-points) on 16 vCPUs (AMD EPYC), summing to 67 min.", "r²SCAN DFPT permittivity and Born charges with their ground state (12 atoms, 150 k-points, further k-points of its own for the field's response): 87 s on 16 vCPUs (AMD EPYC).", "phonopy, phonon spectrum and thermal properties from given force constants (12 atoms): 2 s on 4 vCPUs (AMD EPYC).", "phonopy, phonon density of states from given force constants (12 atoms): 2 s on 4 vCPUs (AMD EPYC).", "phonopy, phonon dispersion from given force constants (12 atoms): 2 s on 4 vCPUs (AMD EPYC).", "Together these used 18 vCPU-hours."]}}